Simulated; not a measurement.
{"formula": "Sc5Bi4Te", "space_group": "I4/m", "property": "surface energy and work function", "of": {"face": "(3 1 0)", "termination": "Sc5Bi4Te, with Sc5Bi4Te at 2.98 Å beneath it as cut"}, "method": {"name": "r²SCAN+rVV10 on a slab", "program": "dft", "known_error": "In our r²SCAN tests, work functions were 0.2 eV too low on average and up to 0.7 (37 faces of 16 crystals), and five elements' mean surface energies within 21% of measurement; compounds' are untested."}, "notes": ["The surface stress is rough: in our test on one face of a metal, it went from 0.8 to 1.9 N/m with the mesh and the thickness.", "The cut breaks 9.0 Sc–Bi (2.97 to 2.99 Å) and 2.3 Sc–Te (2.99 Å) bonds per nm², for the two new faces together.", "The slab is bare and stoichiometric. A learned potential (PET-OMat) chose its cut and starting positions, from which r²SCAN+rVV10 relaxed it. A reconstruction may have been missed, and no other thickness was tried.", "The values leave out spin–orbit coupling."], "values": {"surface_energy_J_per_m2": 0.62, "work_function_eV": 3.87, "tensile_surface_stress_averaged_over_directions_N_per_m": 1.5, "outer_atoms_move_out_from_slab_middle_A": {"Sc": -0.21, "Bi": 0.22, "Te": 0.1}}, "structure": {"cell": {"a": 9.421, "c": 5.958}, "sites": [["Sc", "2a", 0, 0, 0], ["Sc", "8h", 0.1986, 0.3992, 0], ["Bi", "8h", 0.1, 0.7006, 0], ["Te", "2b", 0, 0, 0.5]], "relaxed_in": "r²SCAN+rVV10", "starting_structure": "a calculated one from the Alexandria database", "slab": {"atoms": 40, "thickness_A": 11.9, "surface_cell": {"a": 5.96, "b": 15.19, "gamma": 78.7}}}, "ground_state": {"method": "r²SCAN+rVV10", "program": "dft", "energy_above_hull_meV_per_atom": 8, "magnetic_order": "none"}, "run_times": {"this_property": ["The learned potential PET-OMat, first guess at the structure, which DFT may not use (10 atoms): 12 s on 4 vCPUs (AMD EPYC).", "The learned potential PET-OMat, screening and relaxations of candidate slabs, 4 runs (at most 112 atoms): from 43 s (1 face) to 5.4 min (14 faces) on 16 vCPUs (AMD EPYC), summing to 8.2 min.", "r²SCAN+rVV10 relaxation in a fixed cell (40 atoms, 21 k-points, cell with vacuum, 4 steps): 52 s on 16 vCPUs (AMD EPYC).", "r²SCAN+rVV10 single point (40 atoms, 40 k-points, cell with vacuum): 92 s on 16 vCPUs (Intel Xeon).", "r²SCAN+rVV10 single point (10 atoms, 880 k-points): 2.1 min on 4 vCPUs (Intel Xeon Platinum 8488C).", "r²SCAN+rVV10 relaxation in a fixed cell (20 atoms, 49 k-points, cell with vacuum, 5 steps): 5 s on one H100 GPU.", "r²SCAN+rVV10 relaxation in a fixed cell, 3 runs (cell with vacuum): from 41 s (40 atoms, 21 k-points, 4 steps) to 1.9 min (60 atoms, 14 k-points, 5 steps) on 16 vCPUs (AMD EPYC), summing to 3.5 min.", "r²SCAN+rVV10 single point, 4 runs: from 40 s (10 atoms, 10×10×10 k-mesh) to 2.4 min (20 atoms, 100 k-points, cell with vacuum) on 4 vCPUs, summing to 7.4 min.", "r²SCAN+rVV10 single point, 3 runs: from 1.7 min (60 atoms, 30 k-points, cell with vacuum) to 2.4 min (40 atoms, 50 k-points, cell with vacuum) on 16 vCPUs, summing to 6.2 min.", "r²SCAN+rVV10 single point (20 atoms, 420 k-points): 6 s on one H100 GPU.", "Together these used 6.1 vCPU-hours and 11 s of an H100.", "These runs were for 5 cuts of its faces together."]}}